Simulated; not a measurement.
{"formula": "Mg5Zn2", "space_group": "C2/c", "property": "electric field gradients and quadrupole couplings", "method": {"name": "r²SCAN", "program": "dft", "known_error": "In our tests on 74 crystals, 83 quadrupole couplings of various elements lay typically 10% from the measured ones, and within 25% four times in five, though small ones can be far off."}, "notes": ["The gradients are for atoms at rest. Vzz is the tensor's principal value of largest size. A coupling is the size of eQVzz/h, for the isotope's tabulated quadrupole moment Q (Stone, IAEA, INDC(NDS)-0833, 2021). A site's number counts its element's sites in the structure's order."], "caution": "Some of these results are doubtful; see the notes after them.", "values": {"sites": {"Mg1": {"Vzz_1e21_V_per_m2": -0.91, "asymmetry": 0.98, "isotope": "25Mg", "quadrupole_coupling_size_MHz": 4.39, "highest_NQR_line_MHz": 1.17}, "Mg2": {"Vzz_1e21_V_per_m2": -0.81, "asymmetry": 0.74, "isotope": "25Mg", "quadrupole_coupling_size_MHz": 3.92, "highest_NQR_line_MHz": 1.08}, "Mg3": {"Vzz_1e21_V_per_m2": -1.08, "asymmetry": 0.96, "isotope": "25Mg", "quadrupole_coupling_size_MHz": 5.19, "highest_NQR_line_MHz": 1.38}, "Zn": {"Vzz_1e21_V_per_m2": -2.73, "asymmetry": 0.32, "Vzz_axis": "at 36° to its shortest bond (to Mg)", "isotope": "67Zn", "quadrupole_coupling_size_MHz": 8.04, "highest_NQR_line_MHz": 2.37}}}, "structure": {"cell": {"a": 14.239, "b": 5.245, "c": 7.697, "beta": 99.54}, "sites": [["Mg", "4e", 0, 0.1688, 0.25], ["Mg", "8f", 0.0988, 0.339, 0.9308], ["Mg", "8f", 0.2158, 0.1321, 0.3182], ["Zn", "8f", 0.1017, 0.1812, 0.5838]], "relaxed_in": "r²SCAN", "starting_structure": "a calculated one from the Alexandria database"}, "ground_state": {"method": "r²SCAN", "program": "dft", "energy_above_hull_meV_per_atom": 37, "magnetic_order": "none"}, "notes_on_the_results": {"notes": ["At Mg1, Mg2 and Mg3, a coarser mesh of k-points may change the gradient by up to a quarter, or by 0.04 × 10²¹ V/m² where it is small.", "Where the asymmetry is near 1, Vzz's sign and axis say little."]}, "run_times": {"this_property": ["r²SCAN single point with electric field gradients, 2 runs (14 atoms): 13 s (360 k-points) and 23 s (672 k-points) on 16 vCPUs (AMD EPYC)."]}}